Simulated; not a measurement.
{"formula": "ThS2Br2", "space_group": "C2/m", "property": "band gap", "method": {"name": "HSE06, without phonons or spin–orbit coupling, but for the values that name the coupling", "program": "dft", "known_error": "In our tests on 150 semiconductors to which it gave 1 to 4 eV, HSE06 missed the measured gap by 0.3 eV on average, and was up to about 1 eV too narrow in ionic ones."}, "notes": ["HSE06's band edges were sought on its k-mesh, at points where the ground state's bands lie at or near their edges, and where its own levels pointed to a narrower gap. So a place that symmetry doesn't fix is usually taken from those bands, and is only rough.", "The change that spin–orbit coupling makes to the gap is from HSE06 made self-consistent with it.", "Coordinates of k are in the reciprocal axes of the conventional cell."], "values": {"band_gap_eV": 3.08, "gap_type": "indirect, but nearly direct", "valence_top_at": "zone-boundary point k = (0.5, 0.5, −0.5)", "conduction_bottom_at": "near k = (0.56, 0, −0.61)", "least_direct_gap_eV": 3.09, "least_direct_gap_at": "near k = (0.56, 0, −0.61)", "band_gap_with_spin_orbit_eV": 3.08, "least_direct_gap_with_spin_orbit_eV": 3.09}, "structure": {"cell": {"a": 7.179, "b": 13.245, "c": 7.047, "beta": 111.23}, "sites": [["Th", "4g", 0, 0.1442, 0], ["S", "4i", 0.1327, 0, 0.3176], ["S", "4i", 0.3114, 0, 0.1406], ["Br", "8j", 0.2376, 0.1995, 0.7456]], "relaxed_in": "r²SCAN+rVV10", "starting_structure": "a calculated one, made by putting other elements into a structure from the Materials Project or the Crystallography Open Database and relaxing it with the learned potential PET-OMat"}, "ground_state": {"method": "r²SCAN+rVV10", "program": "dft", "energy_above_hull_meV_per_atom": 39, "band_gap_eV": 2.43, "band_gap_with_spin_orbit_eV": 2.43, "magnetic_order": "none"}, "notes_on_the_results": {"notes": ["At their nearest, the two edges' k-points lie 0.26 Å⁻¹ apart."]}, "run_times": {"this_property": ["HSE06 single point with band energies, 2 runs (10 atoms): 14 s (18 k-points, bands at 2 k-points) and 19 s (36 k-points, bands at 5 k-points) on 16 vCPUs (AMD EPYC).", "HSE06+SOC single point with band energies (10 atoms, 18 k-points, bands at 2 k-points): 43 s on 16 vCPUs (AMD EPYC).", "Together these used 20 vCPU-minutes."]}}